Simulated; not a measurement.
{"formula": "Sc3ZnAl3Ge2", "space_group": "P-62m", "property": "surface energy and work function", "of": {"face": "(1 0 -1 0)", "termination": "Sc, with Ge at 0.39 Å beneath it as cut"}, "method": {"name": "r²SCAN on a slab", "program": "dft", "known_error": "In our r²SCAN tests, work functions were 0.2 eV too low on average and up to 0.7 (37 faces of 16 crystals), and five elements' mean surface energies within 21% of measurement; compounds' are untested."}, "notes": ["The surface stress is rough: in our test on one face of a metal, it went from 0.8 to 1.9 N/m with the mesh and the thickness.", "The cut breaks 14.9 Sc–Al (3.12 Å), 14.9 Sc–Ge (2.86 Å), 14.9 Sc–Sc (3.60 Å) and 7.5 Al–Ge (2.62 Å) bonds per nm², for the two new faces together.", "The slab is bare and stoichiometric. A learned potential (PET-OMat) chose its cut and starting positions, from which r²SCAN relaxed it. A reconstruction may have been missed, and no other thickness was tried."], "structure": {"cell": {"a": 6.797, "c": 3.948}, "sites": [["Sc", "3f", 0.4003, 0, 0], ["Zn", "1a", 0, 0, 0], ["Al", "3g", 0.7551, 0, 0.5], ["Ge", "2d", "1/3", "2/3", 0.5]], "relaxed_in": "r²SCAN", "starting_structure": "a calculated one from the Alexandria database", "slab": {"atoms": 27, "thickness_A": 17.7, "surface_cell": {"a": 3.95, "b": 6.8, "gamma": 90.0}}}, "values": {"surface_energy_J_per_m2": 1.22, "work_function_eV": 3.38, "tensile_surface_stress_averaged_over_directions_N_per_m": 1.1, "outer_atoms_move_out_from_slab_middle_A": {"Sc": -0.12}}, "ground_state": {"method": "r²SCAN", "program": "dft", "energy_above_hull_meV_per_atom": 6, "magnetic_order": "none"}, "run_times": {"this_property": ["The learned potential PET-OMat, first guess at the structure, which DFT may not use (9 atoms): 8 s on 4 vCPUs (AMD EPYC).", "The learned potential PET-OMat, screening and relaxations of candidate slabs, 4 runs (at most 112 atoms): from 26 s (1 face) to 4.9 min (11 faces) on 16 vCPUs (AMD EPYC), summing to 7.5 min.", "r²SCAN relaxation in a fixed cell, 4 runs (cell with vacuum): from 29 s (27 atoms, 36 k-points, 5 steps) to 2.0 min (72 atoms, 20 k-points, 4 steps) on 16 vCPUs (Intel Xeon), summing to 4.5 min.", "r²SCAN single point, 5 runs: from 15 s (27 atoms, 64 k-points, cell with vacuum) to 1.9 min (72 atoms, 35 k-points, cell with vacuum) on 16 vCPUs (Intel Xeon), summing to 4.3 min.", "r²SCAN single point, 3 runs (9 atoms): from 34 s (1,088 k-points) to 2.0 min (1,344 k-points) on 4 vCPUs (Intel Xeon), summing to 3.8 min.", "Together these used 4.6 vCPU-hours.", "These runs were for 4 cuts of its faces together."]}}